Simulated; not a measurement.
{"conductor": "Rh (fcc)", "grain_boundary": "asymmetric 52.2° boundary (3 -4 0)/(2 -11 10) (Σ75)", "guest": "Cl", "series": ["3.69 guests per nm² at the asymmetric 52.2° boundary (3 -4 0)/(2 -11 10) (Σ75) of Rh (fcc)"], "method_of_the_energies": "Plane-wave PAW DFT in our DFT code, at 0 K, without vibrations or spin–orbit coupling. The periodic cell has 246 atoms, and two boundaries about 16 Å apart, which an inversion makes alike. r²SCAN relaxed its atoms (to 0.015 eV/Å, on a coarser mesh, and without the program's test for saddles) and its third vector. The energies are single points on a mesh of 20 k-points in the whole zone, in a single layer along the normal, with a Gaussian smearing of 0.15 eV extrapolated to none, and with the search for lower electronic states on. Those in PBEsol and RPBE are on r²SCAN's structures, scaled evenly to each method's own bulk volume. The plane waves fade out smoothly around 540 eV in r²SCAN, 510 eV in PBEsol and 510 eV in RPBE. The segregation energy is the mean cost of moving a guest to the boundary from the perfect crystal, so a negative one favours the boundary. In the perfect crystal the guest has the lowest of 3 forms that r²SCAN relaxed, in holes that a learned potential proposed or in an atom's place. That cell is fixed, and has 144 sites and 72 k-points. Any of the host's atoms that are gained or lost count at the bulk's energy. The clean boundary has the same cutoffs and k-points.", "method_of_the_resistance": "Landauer transmission at zero bias between two semi-infinite perfect crystals, from plane-wave PAW DFT in our DFT code, in r²SCAN, PBEsol and LAK (the meta-GGA of Lebeda, Aschebrock and Kümmel), all on one structure. The junction's potential comes from a slab of 358 atoms, with about 15 Å or more of each crystal, k-points that span 38 Å or more, a Gaussian smearing of 0.1 eV and no search for lower electronic states. Each crystal's potential comes from a bulk run of its own. The plane waves fade out smoothly around 540 eV in r²SCAN, 510 eV in PBEsol and 570 eV in LAK. The conductance per area, G, is averaged over the electrons' energies at 300 K, with the atoms at rest, and is summed over 52 inequivalent k-points in r²SCAN, on a fixed mesh of 10×10. With G₁ and G₂ the perfect crystals' ballistic conductances, the specific resistance is 1/G − (1/G₁ + 1/G₂)/2, a formula that takes the arriving electrons' directions to be randomised. 1 fΩ m² is 10⁻¹⁵ Ω m². The junction is one boundary of the periodic cell, cut midway to the next on each side, and not relaxed again. The program's second, refined self-consistent run was left out.", "structure_found_by": "The clean boundary is the lowest that r²SCAN relaxed after a search on learned potentials. Each of its repeats was given 4 guests. 2 independent searches, and one more from their best, made 3,655 trials on the learned NEP89 and PET-MAD-XS, many with annealing, that varied the guests' places and the host's atoms. The learned PET-MAD ranked the best, and another learned potential annealed the lowest again. r²SCAN relaxed 9 candidates, and this is the lowest that ended soundly, as the relaxation's mesh ranked them. No larger repeat was tried, and the search kept the boundary to a layer about 10 Å thick. The host could rebuild, so the added resistance includes any change of the host's own form, and the segregation energy any gain that the clean boundary's search had missed.", "tests": "For three lone O and C atoms at such boundaries in Ru and Cu, finer meshes at the boundary changed the segregation energy by at most 0.025 eV (2.5%). A finer sum over k-points, with 15 Å of each crystal in place of 11, changed the added resistance by at most 3% of itself. Thicker grains weren't tested with a guest. Without one, grains about 1.7 times as thick changed the resistance by 7% in MoSi2, by 4% in Cu and by under 2% in seven other conductors. On 15 ordered grain boundaries in 11 conductors, 25 Å of each crystal in the slab changed the resistance by at most 0.5%. As a second code, SIESTA with TBtrans repeated 21 of our smaller general boundaries and faults in PBEsol, on the same structures and by the same formula. Of those, 9 had guests, and all were drawn at random. Our DFT code's whole resistance differed from SIESTA's by a median 0.9%, and by at most 19%.", "lab_check": "We found no usable measurement of what a known amount of an impurity adds to a boundary's resistance. On elemental metals' clean boundaries this method missed its lab check, as in earlier studies, since real polycrystals resisted up to several times as much. These energies haven't been compared with measurements.", "geometry": {"chosen": "At random, from the boundaries with unlike planes on the two sides that fit a small periodic cell, are turned by over 15° and lie over 10° from a symmetric one, leaving out those near Σ3 to Σ11. It stands for a general boundary, but isn't a draw from a real film's.", "lower grain": {"plane": "(3 -4 0)", "along_x": "[4 3 1]"}, "upper grain": {"plane": "(2 -11 10)", "along_x": "[5 0 -1]"}, "disorientation_deg": 52.2, "that_smallest_equivalent_rotation's_axis_from_the_boundary's_normal_deg": 90, "sigma": 75, "largest_strain_of_either_grain_in_the_plane_percent": 0.0, "r²SCAN_lattice_constants_A": [3.801, 3.801, 3.801]}, "doubts": ["Some of these results are doubtful; see the notes after them."], "guests_per_nm2": 3.69, "segregation_energy_eV": {"r²SCAN": -2.6, "PBEsol": -2.49, "RPBE": -2.38}, "resistance": {"r²SCAN": {"specific_resistance_fOhm_m2": 0.517, "conductance_per_fOhm_m2": 1.056, "perfect_crystal's_ballistic_conductance_per_fOhm_m2": {"lower grain": 2.34, "upper grain": 2.32}, "percent_of_channels_reflected": {"lower grain": 54.9, "upper grain": 54.4}, "percent_that_must_reflect_for_want_of_a_channel_at_the_same_wavevector_of_this_cell": {"lower grain": 3.0, "upper grain": 2.0}, "change_in_the_resistance_on_every_other_k_point_percent": 0.7}, "PBEsol": {"specific_resistance_fOhm_m2": 0.51, "conductance_per_fOhm_m2": 1.061, "perfect_crystal's_ballistic_conductance_per_fOhm_m2": {"lower grain": 2.33, "upper grain": 2.3}, "percent_of_channels_reflected": {"lower grain": 54.4, "upper grain": 53.9}, "percent_that_must_reflect_for_want_of_a_channel_at_the_same_wavevector_of_this_cell": {"lower grain": 3.0, "upper grain": 2.0}, "change_in_the_resistance_on_every_other_k_point_percent": 0.6}, "LAK": {"specific_resistance_fOhm_m2": 0.522, "conductance_per_fOhm_m2": 1.053, "perfect_crystal's_ballistic_conductance_per_fOhm_m2": {"lower grain": 2.35, "upper grain": 2.33}, "percent_of_channels_reflected": {"lower grain": 55.2, "upper grain": 54.8}, "percent_that_must_reflect_for_want_of_a_channel_at_the_same_wavevector_of_this_cell": {"lower grain": 3.0, "upper grain": 2.0}, "change_in_the_resistance_on_every_other_k_point_percent": 0.3}}, "its_range_across_methods_as_percent_of_their_mean": 2.4, "resistivity_that_one_such_boundary_across_a_line_every_10_nm_would_add_uOhm_cm": {"r²SCAN": 5.17, "PBEsol": 5.1, "LAK": 5.22}, "the_clean_boundary": {"r²SCAN_energy_J_m2": 1.53, "specific_resistance_fOhm_m2": {"r²SCAN": 0.414, "PBEsol": 0.423, "LAK": 0.403}}, "added_resistance": {"fOhm_m2": {"r²SCAN": 0.103, "PBEsol": 0.087, "LAK": 0.12}, "as_percent_of_the_clean": {"r²SCAN": 25.0, "PBEsol": 20.4, "LAK": 29.7}, "agreement": "Every method has the resistance rise.", "fOhm_m2_on_every_other_k_point": {"r²SCAN": 0.106, "PBEsol": 0.087, "LAK": 0.121}}, "the_boundary": {"about": "In r²SCAN, against the perfect crystal with as many atoms. An atom is disturbed if its dozen or so nearest neighbours lie, as a root mean square, over 0.27 Å from their places on either side. Those counts, the distances and the holes are of the host's atoms alone. A guest's neighbours reach to 1.25 times its shortest bond to another element, allowing for the atoms' sizes.", "guests": [{"height_over_the_boundary's_plane_A": 0.2, "neighbours_A": [["Rh", 2.35], ["Rh", 2.4], ["Rh", 2.43], ["Rh", 2.47]], "Voronoi_volume_A3": 17.0, "Bader_charge_e": -0.42}, {"height_over_the_boundary's_plane_A": 0.2, "neighbours_A": [["Rh", 2.32], ["Rh", 2.32], ["Rh", 2.48], ["Rh", 2.5]], "Voronoi_volume_A3": 16.0, "Bader_charge_e": -0.43}, {"height_over_the_boundary's_plane_A": 0.2, "neighbours_A": [["Rh", 2.28], ["Rh", 2.29], ["Rh", 2.41]], "Voronoi_volume_A3": 17.5, "Bader_charge_e": -0.4}, {"height_over_the_boundary's_plane_A": 0.5, "neighbours_A": [["Rh", 2.28], ["Rh", 2.44], ["Rh", 2.44], ["Rh", 2.45]], "Voronoi_volume_A3": 16.5, "Bader_charge_e": -0.45}], "the_guest_in_the_bulk": {"sort": "in an atom's place", "neighbours_A": [["Rh", 2.41], ["Rh", 2.41], ["Rh", 2.43], ["Rh", 2.44], ["Rh", 2.77], ["Rh", 2.79], ["Rh", 2.79], ["Rh", 2.81]], "Voronoi_volume_A3": 14.3, "Bader_charge_e": -0.4}, "host's_atoms_gained_by_each_repeat": 2, "with_the_guests": {"repeat's_area_A2": 108.3, "excess_volume_A3_per_A2": 0.96, "disturbed_atoms_per_nm2": 36.0, "thickness_of_their_layer_A": 7.0, "change_in_pairs_within_3.24_A_per_nm2": {"Rh–Rh": -34.2}, "shortest_distances_A": {"Rh–Rh": {"here": 2.44, "in_the_bulk": 2.69}}, "roomiest_hole's_distance_to_its_atoms_A": {"here": 2.91, "in_the_bulk": 1.9}}, "clean": {"repeat's_area_A2": 108.3, "excess_volume_A3_per_A2": 0.29, "disturbed_atoms_per_nm2": 36.0, "thickness_of_their_layer_A": 7.5, "change_in_pairs_within_3.24_A_per_nm2": {"Rh–Rh": -22.2}, "shortest_distances_A": {"Rh–Rh": {"here": 2.46, "in_the_bulk": 2.69}}, "roomiest_hole's_distance_to_its_atoms_A": {"here": 2.19, "in_the_bulk": 1.9}}}, "structure": {"repeat_in_the_plane_A": [[9.6897, 0.0, 0.0], [2.2361, 11.1804, 0.0]], "lower_crystal": {"fills_the_heights_below_A": 0.0, "vectors_A": [[0.7454, 3.7268, 0.0], [-8.9443, 3.7268, 0.0], [-2.6088, 0.5218, 0.3801]], "atoms_A": [["Rh", -2.05, 7.193, -0.19]]}, "atoms_between_A": [["Rh", 4.288, 3.995, 0.184], ["Rh", 3.537, 0.259, 0.199], ["Rh", 5.03, 7.709, 0.208], ["Rh", 0.935, 0.785, 0.564], ["Rh", 2.416, 8.23, 0.564], ["Rh", 1.681, 4.515, 0.57], ["Rh", 9.502, 8.748, 0.946], ["Rh", 8.021, 1.31, 0.951], ["Rh", 8.762, 5.03, 0.96], ["Rh", 6.897, 9.277, 1.316], ["Rh", 5.404, 1.832, 1.319], ["Rh", 6.151, 5.551, 1.327], ["Rh", 4.277, 9.796, 1.702], ["Rh", 3.534, 6.073, 1.714], ["Rh", 2.797, 2.361, 1.718], ["Rh", 11.364, 10.321, 2.069], ["Rh", 9.883, 2.881, 2.095], ["Rh", 10.615, 6.587, 2.106], ["Rh", 8.755, 10.842, 2.443], ["Rh", 7.267, 3.401, 2.456], ["Rh", 8.014, 7.117, 2.467], ["Rh", 3.903, 0.174, 2.828], ["Rh", 5.394, 7.647, 2.847], ["Rh", 4.657, 3.925, 2.852], ["Rh", 1.295, 0.728, 3.208], ["Rh", 2.772, 8.147, 3.223], ["Rh", 2.045, 4.452, 3.247], ["Rh", 8.378, 1.241, 3.595], ["Rh", 9.88, 8.669, 3.633], ["Rh", 9.119, 4.955, 3.658], ["Rh", 5.75, 1.757, 3.932], ["Rh", 7.276, 9.199, 3.983], ["Rh", 6.513, 5.485, 3.986], ["Rh", 4.638, 9.732, 4.337], ["Rh", 3.168, 2.265, 4.387], ["Rh", 3.906, 6.005, 4.396], ["Rh", 2.048, 10.28, 4.69], ["Rh", 0.576, 2.795, 4.754], ["Rh", 1.291, 6.48, 4.854], ["Rh", 9.141, 10.78, 5.085], ["Rh", 7.653, 3.299, 5.119], ["Rh", 8.386, 7.035, 5.15], ["Rh", 5.775, 7.569, 5.485], ["Rh", 4.275, 0.119, 5.491], ["Rh", 5.038, 3.833, 5.541], ["Rh", 1.704, 0.694, 5.852], ["Rh", 3.148, 8.088, 5.867], ["Rh", 2.468, 4.337, 5.911], ["Rh", 10.254, 8.69, 6.24], ["Rh", 8.809, 1.192, 6.301], ["Rh", 9.5, 4.709, 6.39], ["Rh", 6.169, 1.599, 6.471], ["Rh", 7.588, 9.171, 6.526], ["Rh", 6.852, 5.362, 6.611], ["Rh", 5.007, 9.726, 6.961], ["Rh", 4.255, 5.947, 7.081], ["Rh", 3.68, 2.206, 7.104], ["Rh", 2.496, 10.23, 7.25], ["Rh", 1.637, 6.082, 7.655], ["Rh", 7.728, 3.137, 7.749], ["Rh", 9.656, 10.947, 7.954], ["Rh", 1.586, 3.427, 8.169], ["Cl", 7.743, 6.466, 8.396], ["Rh", 1.929, 0.751, 8.413], ["Cl", 10.249, 7.981, 8.449], ["Cl", 4.799, 7.923, 8.452], ["Rh", 5.327, 4.068, 8.565], ["Cl", 7.664, 9.745, 8.735], ["Rh", 5.722, 1.536, 8.941], ["Rh", 9.231, 4.736, 9.168], ["Rh", 9.402, 1.942, 9.302], ["Rh", 3.126, 5.15, 9.648], ["Rh", 2.275, 10.55, 9.655], ["Rh", 2.737, 7.855, 9.672], ["Rh", 3.455, 2.509, 9.806], ["Rh", 6.058, 11.06, 10.011], ["Rh", 6.358, 8.363, 10.26], ["Rh", 6.731, 5.727, 10.313], ["Rh", 7.233, 3.114, 10.362], ["Rh", 7.527, 0.422, 10.547], ["Rh", 10.181, 8.94, 10.737], ["Rh", 10.576, 6.278, 10.819], ["Rh", 1.219, 3.619, 10.833], ["Rh", 1.627, 0.954, 11.038], ["Rh", 4.164, 9.494, 11.213], ["Rh", 4.524, 6.807, 11.301], ["Rh", 4.927, 4.152, 11.351], ["Rh", 5.336, 1.512, 11.545], ["Rh", 7.918, 10.016, 11.71], ["Rh", 8.289, 7.364, 11.794], ["Rh", 8.687, 4.728, 11.883], ["Rh", 9.058, 2.062, 12.015], ["Rh", 11.649, 10.582, 12.24], ["Rh", 2.339, 7.917, 12.358], ["Rh", 2.711, 5.235, 12.397], ["Rh", 3.074, 2.591, 12.526], ["Rh", 5.696, 11.122, 12.696], ["Rh", 6.047, 8.456, 12.847], ["Rh", 6.421, 5.793, 12.912], ["Rh", 6.802, 3.144, 13.048], ["Rh", 7.171, 0.485, 13.195], ["Rh", 9.78, 9.005, 13.326], ["Rh", 10.167, 6.352, 13.423], ["Rh", 0.827, 3.685, 13.527], ["Rh", 1.211, 1.036, 13.702], ["Rh", 3.83, 9.566, 13.86], ["Rh", 4.187, 6.892, 13.951], ["Rh", 4.565, 4.236, 14.042], ["Rh", 4.947, 1.59, 14.22], ["Rh", 7.544, 10.105, 14.353], ["Rh", 7.92, 7.435, 14.457], ["Rh", 8.299, 4.781, 14.559], ["Rh", 8.665, 2.128, 14.694], ["Rh", 11.264, 10.66, 14.867], ["Rh", 1.954, 7.998, 14.988], ["Rh", 2.33, 5.32, 15.077], ["Rh", 2.703, 2.673, 15.189], ["Rh", 3.083, 0.028, 15.355], ["Rh", 5.686, 8.536, 15.485], ["Rh", 6.059, 5.868, 15.588], ["Rh", 6.437, 3.217, 15.714], ["Rh", 6.804, 0.567, 15.86], ["Rh", 9.413, 9.084, 15.988]], "upper_crystal": {"fills_the_heights_above_A": 16.035, "vectors_A": [[9.6897, 0.0, 0.0], [2.2361, 11.1804, 0.0], [0.3727, -2.6585, 0.1267]], "atoms_A": [["Rh", 0.099, 6.423, 16.098]]}}, "notes_on_the_results": {"doubts": ["The host has changed its form, which the added resistance includes. With the guests taken out again, r²SCAN relaxes it to 3.40 eV a repeat above the clean form, where it has 0.446 fΩ m² against the clean form's 0.414."]}, "run_times": ["search for the boundary's low forms, on the learned potentials NEP89, PET-MAD-XS and PET-MAD, 3 runs: 3,920 to 3,994 s each on 32 vCPUs (AMD EPYC).", "anneals by molecular dynamics, and relaxations with a learned potential, and not DFT (246 atoms): 892 s on one shared H100.", "r²SCAN relaxation of a form of the boundary, in our DFT code, 3 runs (244 to 246 atoms): 233 to 950 s each on 32 vCPUs (AMD EPYC, Intel Xeon).", "r²SCAN single points of the grains' perfect crystals, in our DFT code, 2 runs (1 atoms): 9 to 11 s each on one H200.", "r²SCAN relaxation of a form of the boundary, in our DFT code, 6 runs (244 to 248 atoms): 21 to 31 s each on one H100.", "r²SCAN relaxation of the clean boundary, in our DFT code (234 atoms): 13 s on one H200.", "relaxations of the guest in the perfect crystal's holes, on the learned potential PET-MAD (145 atoms): 73 s on 32 vCPUs (Intel Xeon).", "r²SCAN relaxation of the guest in the perfect crystal, in our DFT code, 3 runs (144 to 145 atoms): 344 to 922 s each on 16 vCPUs (AMD EPYC, Intel Xeon, Intel Xeon Platinum 8488C).", "r²SCAN single point of the perfect supercell, in our DFT code, 2 runs (144 atoms): 12 to 71 s each on one H200.", "r²SCAN single point of the guest in the perfect crystal, in our DFT code (144 atoms): 119 s on one H100.", "PBEsol relaxation of the bulk, in our DFT code (1 atoms): 6 s on 16 vCPUs (AMD EPYC).", "PBEsol single point of the guest in the perfect crystal, in our DFT code (144 atoms): 67 s on one H100.", "PBEsol single point of the perfect supercell, in our DFT code (144 atoms): 40 s on one H200.", "RPBE relaxation of the bulk, in our DFT code (1 atoms): 6 s on 16 vCPUs (AMD EPYC).", "RPBE single point of the guest in the perfect crystal, in our DFT code (144 atoms): 75 s on one H100.", "RPBE single point of the perfect supercell, in our DFT code (144 atoms): 49 s on one H200.", "r²SCAN single point of the bicrystal with its guests, in our DFT code (246 atoms): 114 s on one H100.", "PBEsol single point of the bicrystal with its guests, in our DFT code (246 atoms): 73 s on one H100.", "PBEsol single points of the grains' perfect crystals, in our DFT code (1 atoms): 9 s on one H200.", "RPBE single point of the bicrystal with its guests, in our DFT code (246 atoms): 57 s on one H100.", "RPBE single points of the grains' perfect crystals, in our DFT code (1 atoms): 26 s on one H200.", "r²SCAN single point of the bicrystal, in our DFT code (234 atoms): 86 s on one H200.", "PBEsol single point of the bicrystal, in our DFT code (234 atoms): 45 s on one H200.", "RPBE single point of the bicrystal, in our DFT code (234 atoms): 47 s on one H200.", "r²SCAN transmission in our DFT code, 2 runs (354 to 358 atoms): 375 to 390 s each on one H100.", "PBEsol transmission in our DFT code (358 atoms): 416 s on one H100.", "LAK transmission in our DFT code (358 atoms): 448 s on one H100.", "r²SCAN transmission in our DFT code (352 atoms): 348 s on one H200.", "PBEsol transmission in our DFT code (352 atoms): 301 s on one H200.", "LAK transmission in our DFT code (352 atoms): 393 s on one H200.", "r²SCAN relaxation of the boundary with its guests taken out again, in our DFT code (238 atoms): 31 s on one H100."]}